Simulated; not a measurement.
{"material": "amorphous ZrO₂ on InGaP₂", "family": "amorphous insulators on silicon, germanium and other cubic channels", "design": {"channel": "InGaP2", "host": "Zr", "guest": null, "share": 0.4, "nitrogen": 0}, "what": "one periodic stack of amorphous ZrO₂ and InGaP₂(001), with two interfaces", "formula": "Ga24In24Zr42O96P40", "method": "A stack is periodic, with two abrupt interfaces on InGaP₂(001), and has no native oxide, interlayer, hydrogen or fixed charge. Both of the channel's faces end in Ga and In. The insulator has just enough extra anions to take the electrons of the faces' cut bonds. The channel is an unstrained, ordered cell of eight atoms, and not a random alloy. The insulator was melted and quenched between the faces by the learned potential PET-MAD, with every mass set to 25 u, under restraints that keep the channel whole, its back bonds free of anions, the anions apart and the film unpolarised. Then r²SCAN relaxed it for up to about eight steps at one k-point, with the channel's inner planes held, and lined up the two sides by the potentials at their atoms. The insulator's edges are medians over 6 cells of the glass alone, which PET-MAD quenched and r²SCAN relaxed. They are from PBE0 with 1/ε∞ of exact exchange, in one snapshot of PET-MAD's zero-point and 300 K vibrations. The channel's edges are HSE06's at r²SCAN's lattice, with the valence edge raised as spin–orbit coupling raises r²SCAN's. The code is our DFT code, but for the channel's lattice and spin–orbit shift and the glass's ε∞, which are VASP's.", "check_against_measurements": {"summary": "This method failed its check, against internal photoemission from one group on 12 channels and photoemission from seven groups on silicon. Between channels, a change in the insulator's conduction edge over the channel's valence edge was 0.68 eV off (root mean square), where 0.5 was allowed and predicting no change gives 0.70. A change of insulator was 0.69 eV off for electrons, against 0.64, and 0.87 for holes, against 0.92. Without silica, both were about twice as far off as predicting no change. Against internal photoemission, the conduction edges of insulators other than silica lay 0.5 eV too low on silicon, on average, and 0.5 eV too high on germanium. Barriers for holes were 0.7 eV too high on average, and Al₂O₃'s and HfO₂'s on silicon 0.9 to 2.3 eV too high. Nine of the alloy channels weren't compared, SiGe among them. The channel's gap, which the barrier for electrons subtracts, is unchecked, as are the density, the permittivity and the bonds.", "properties": {}}, "caveats": ["The potential feels no long-range field, and it sets where the ions near the interface end up, and so the interface's dipole. Melting eight pairs again in r²SCAN moved their mean barriers by up to 0.7 eV, and the standard errors leave that out.", "A stack has a gap if r²SCAN gives it over 0.3 eV at its one k-point. The others are averaged in, and the mean is unsound if they are the majority.", "By our own rule, a cell is partly crystallised if its cations' strongest Bragg peak is over half a perfect crystal's. Glassy ones have 0.15 to 0.4 of it, and some lie between.", "The hybrid's gaps of these glasses can miss those of real films by about 2 eV either way. Silica's is 9.9 eV against a measured 8.9 (Afanas'ev and Stesmans, 2000)."], "this_stack": {"electron_barrier_ev": 1.243, "hole_barrier_ev": 2.463, "r2scan_gap_at_one_k_point_ev": 1.95}, "mean_of_all_stacks": {"electron_barrier_ev": 1.268, "hole_barrier_ev": 2.438, "percent_with_a_gap": 100.0}, "partly_crystallised": false, "strongest_bragg_peak_of_the_cations": 0.23, "mean_atom_of_the_channel_faces": {"bonds_to_insulator_anions": 2.312, "bonds_to_insulator_cations": 0.062, "bonds_along_the_face": 0.0, "share_with_under_four_bonds": 0.0}, "largest_force_left_ev_angstrom": 0.116, "quench_ps": 13.8, "structure_from_learned_potential": {"lattice_angstrom": [[11.355, 0.0, 0.0], [0.0, 11.355, 0.0], [0.0, 0.0, 30.826]], "sites_fractional": [["Ga", 0.0122, 0.0316, 0.4631], ["In", 0.2576, 0.2669, 0.47], ["Ga", 0.982, 0.5165, 0.4631], ["In", 0.2832, 0.7628, 0.4695], ["Ga", 0.501, 0.9889, 0.4614], ["In", 0.787, 0.2917, 0.4525], ["Ga", 0.5102, 0.5031, 0.4493], ["In", 0.7269, 0.7321, 0.4689], ["P", 0.1108, 0.3803, 0.4208], ["P", 0.3853, 0.1301, 0.4207], ["P", 0.1146, 0.8737, 0.4205], ["P", 0.3882, 0.6375, 0.4131], ["P", 0.6194, 0.3714, 0.4085], ["P", 0.8961, 0.1366, 0.4125], ["P", 0.6191, 0.8705, 0.4156], ["P", 0.8782, 0.6395, 0.4148], ["Ga", 0.0101, 0.2594, 0.3675], ["In", 0.248, 0.0007, 0.3724], ["Ga", 0.0028, 0.757, 0.3702], ["In", 0.2479, 0.5011, 0.3709], ["Ga", 0.4961, 0.2441, 0.3684], ["In", 0.7528, 0.0012, 0.3697], ["Ga", 0.5041, 0.7558, 0.367], ["In", 0.7561, 0.5082, 0.367], ["P", 0.1144, 0.125, 0.3223], ["P", 0.3856, 0.375, 0.3223], ["P", 0.1144, 0.625, 0.3223], ["P", 0.3856, 0.875, 0.3223], ["P", 0.6144, 0.125, 0.3223], ["P", 0.8856, 0.375, 0.3223], ["P", 0.6144, 0.625, 0.3223], ["P", 0.8856, 0.875, 0.3223], ["Ga", 0.0, 0.0, 0.2763], ["In", 0.25, 0.25, 0.2763], ["Ga", 0.0, 0.5, 0.2763], ["In", 0.25, 0.75, 0.2763], ["Ga", 0.5, 0.0, 0.2763], ["In", 0.75, 0.25, 0.2763], ["Ga", 0.5, 0.5, 0.2763], ["In", 0.75, 0.75, 0.2763], ["P", 0.1144, 0.375, 0.2302], ["P", 0.3856, 0.125, 0.2302], ["P", 0.1144, 0.875, 0.2302], ["P", 0.3856, 0.625, 0.2302], ["P", 0.6144, 0.375, 0.2302], ["P", 0.8856, 0.125, 0.2302], ["P", 0.6144, 0.875, 0.2302], ["P", 0.8856, 0.625, 0.2302], ["Ga", 0.0, 0.25, 0.1842], ["In", 0.25, 0.0, 0.1842], ["Ga", 0.0, 0.75, 0.1842], ["In", 0.25, 0.5, 0.1842], ["Ga", 0.5, 0.25, 0.1842], ["In", 0.75, 0.0, 0.1842], ["Ga", 0.5, 0.75, 0.1842], ["In", 0.75, 0.5, 0.1842], ["P", 0.1144, 0.125, 0.1381], ["P", 0.3856, 0.375, 0.1381], ["P", 0.1144, 0.625, 0.1381], ["P", 0.3856, 0.875, 0.1381], ["P", 0.6144, 0.125, 0.1381], ["P", 0.8856, 0.375, 0.1381], ["P", 0.6144, 0.625, 0.1381], ["P", 0.8856, 0.875, 0.1381], ["Ga", 0.9971, 0.9966, 0.0924], ["In", 0.2489, 0.2541, 0.0913], ["Ga", 0.0023, 0.4997, 0.0904], ["In", 0.2499, 0.7514, 0.0883], ["Ga", 0.4971, 0.9972, 0.092], ["In", 0.751, 0.2518, 0.093], ["Ga", 0.4994, 0.505, 0.093], ["In", 0.7559, 0.7451, 0.0896], ["P", 0.1228, 0.3826, 0.0419], ["P", 0.3876, 0.1238, 0.0463], ["P", 0.1043, 0.875, 0.0426], ["P", 0.4025, 0.633, 0.0421], ["P", 0.6222, 0.3894, 0.0498], ["P", 0.8886, 0.125, 0.048], ["P", 0.6181, 0.8765, 0.0424], ["P", 0.896, 0.6259, 0.0424], ["Ga", 0.0103, 0.2417, 0.0], ["In", 0.2183, 0.0346, 0.0052], ["Ga", 0.0055, 0.7595, 0.9843], ["In", 0.2833, 0.4955, 0.9956], ["Ga", 0.5061, 0.2637, 0.0083], ["In", 0.7227, 0.0371, 0.0035], ["Ga", 0.5425, 0.7379, 0.9914], ["In", 0.7799, 0.4785, 0.998], ["O", 0.293, 0.3869, 0.8486], ["O", 0.9028, 0.7952, 0.7121], ["O", 0.0213, 0.7021, 0.8495], ["O", 0.591, 0.6685, 0.5886], ["Zr", 0.0816, 0.5857, 0.9048], ["O", 0.7931, 0.5321, 0.5742], ["Zr", 0.4374, 0.494, 0.7274], ["Zr", 0.3317, 0.357, 0.9145], ["O", 0.8244, 0.3952, 0.8048], ["Zr", 0.3655, 0.4856, 0.5404], ["Zr", 0.8612, 0.2056, 0.8307], ["O", 0.195, 0.8688, 0.6558], ["Zr", 0.9612, 0.0541, 0.6053], ["O", 0.5981, 0.0512, 0.5027], ["O", 0.461, 0.1384, 0.8337], ["O", 0.7807, 0.8823, 0.6068], ["O", 0.2494, 0.3278, 0.5346], ["O", 0.8436, 0.0256, 0.8323], ["O", 0.1581, 0.2586, 0.6654], ["O", 0.1281, 0.6426, 0.594], ["O", 0.776, 0.0623, 0.9405], ["O", 0.7087, 0.2613, 0.8701], ["O", 0.8126, 0.8273, 0.8679], ["O", 0.2697, 0.9009, 0.8667], ["Zr", 0.851, 0.8637, 0.7991], ["O", 0.7938, 0.1194, 0.5944], ["O", 0.6958, 0.1965, 0.7909], ["Zr", 0.2981, 0.7909, 0.9215], ["O", 0.4809, 0.5857, 0.8514], ["O", 0.12, 0.1296, 0.5859], ["Zr", 0.441, 0.8236, 0.7593], ["Zr", 0.4795, 0.3766, 0.6277], ["O", 0.2888, 0.8982, 0.7806], ["Zr", 0.755, 0.2129, 0.6581], ["O", 0.6293, 0.5633, 0.4886], ["O", 0.5869, 0.8005, 0.7975], ["O", 0.175, 0.823, 0.5193], ["O", 0.0249, 0.8737, 0.7828], ["O", 0.3664, 0.7251, 0.6225], ["O", 0.9076, 0.5384, 0.8833], ["O", 0.3157, 0.4535, 0.6031], ["O", 0.1815, 0.4571, 0.9327], ["Zr", 0.3336, 0.0716, 0.7971], ["Zr", 0.8142, 0.6884, 0.9115], ["O", 0.0906, 0.5426, 0.6699], ["O", 0.8943, 0.84, 0.9477], ["Zr", 0.7602, 0.7297, 0.573], ["O", 0.0901, 0.0675, 0.7219], ["O", 0.0409, 0.3913, 0.5947], ["O", 0.2061, 0.1369, 0.8354], ["O", 0.5279, 0.8747, 0.6149], ["Zr", 0.1466, 0.5515, 0.7356], ["O", 0.2397, 0.6645, 0.8731], ["Zr", 0.9288, 0.5422, 0.8178], ["O", 0.3729, 0.0479, 0.6836], ["O", 0.0889, 0.4682, 0.8258], ["O", 0.9566, 0.9557, 0.6599], ["O", 0.8521, 0.436, 0.4872], ["Zr", 0.5639, 0.5334, 0.9119], ["Zr", 0.3124, 0.2067, 0.689], ["O", 0.4257, 0.3405, 0.6951], ["O", 0.6458, 0.3122, 0.6254], ["O", 0.4521, 0.8116, 0.6963], ["O", 0.6381, 0.8082, 0.5263], ["Zr", 0.0664, 0.891, 0.7089], ["Zr", 0.0365, 0.7291, 0.5454], ["Zr", 0.1929, 0.0577, 0.8986], ["Zr", 0.9704, 0.5345, 0.6211], ["Zr", 0.3204, 0.5558, 0.8254], ["O", 0.3957, 0.421, 0.4798], ["O", 0.3643, 0.2388, 0.6239], ["O", 0.4087, 0.8867, 0.4945], ["Zr", 0.1853, 0.9889, 0.5458], ["O", 0.7222, 0.2679, 0.5188], ["O", 0.5464, 0.3919, 0.786], ["O", 0.8917, 0.0423, 0.5069], ["O", 0.2913, 0.4564, 0.769], ["O", 0.0082, 0.2266, 0.795], ["Zr", 0.7875, 0.8908, 0.6704], ["O", 0.2959, 0.1917, 0.9149], ["O", 0.2118, 0.6675, 0.7893], ["O", 0.5247, 0.4307, 0.562], ["O", 0.696, 0.7369, 0.6802], ["O", 0.6905, 0.6121, 0.869], ["O", 0.8848, 0.3226, 0.9739], ["Zr", 0.6184, 0.6344, 0.8071], ["Zr", 0.5372, 0.7008, 0.6485], ["Zr", 0.7414, 0.096, 0.5315], ["O", 0.8033, 0.6845, 0.7929], ["O", 0.691, 0.4236, 0.9412], ["O", 0.9531, 0.6255, 0.9507], ["Zr", 0.1519, 0.8035, 0.8251], ["O", 0.2903, 0.2057, 0.7588], ["O", 0.6297, 0.1925, 0.9779], ["Zr", 0.7627, 0.2487, 0.9325], ["O", 0.0362, 0.918, 0.5709], ["O", 0.8625, 0.7434, 0.5189], ["O", 0.0992, 0.1349, 0.9677], ["O", 0.7015, 0.0477, 0.6786], ["Zr", 0.19, 0.3051, 0.5971], ["O", 0.1523, 0.7168, 0.9509], ["O", 0.3869, 0.3417, 0.9796], ["O", 0.256, 0.95, 0.9469], ["O", 0.3365, 0.9503, 0.5769], ["O", 0.6315, 0.2379, 0.7121], ["O", 0.6634, 0.6594, 0.956], ["O", 0.9372, 0.1898, 0.6517], ["Zr", 0.0223, 0.2267, 0.7107], ["O", 0.4045, 0.545, 0.9373], ["Zr", 0.7005, 0.4474, 0.5332], ["O", 0.0498, 0.961, 0.883], ["Zr", 0.1685, 0.3105, 0.8006], ["O", 0.1493, 0.087, 0.4917], ["Zr", 0.5566, 0.2784, 0.837], ["O", 0.1377, 0.729, 0.7124], ["O", 0.4502, 0.6355, 0.7717], ["O", 0.5039, 0.3669, 0.8905], ["Zr", 0.367, 0.9179, 0.6414], ["O", 0.4546, 0.7915, 0.9463], ["O", 0.3049, 0.5774, 0.6977], ["O", 0.8467, 0.2856, 0.7163], ["O", 0.9227, 0.7003, 0.6005], ["O", 0.6769, 0.5402, 0.7457], ["Zr", 0.4762, 0.8044, 0.5533], ["Zr", 0.21, 0.6796, 0.6504], ["O", 0.5199, 0.5294, 0.667], ["Zr", 0.7136, 0.3592, 0.753], ["O", 0.9697, 0.572, 0.7523], ["Zr", 0.8237, 0.6317, 0.7177], ["O", 0.7631, 0.9502, 0.7518], ["O", 0.106, 0.3663, 0.7399], ["O", 0.0667, 0.5983, 0.5033], ["O", 0.8495, 0.5245, 0.6699], ["Zr", 0.6425, 0.0777, 0.7434], ["O", 0.379, 0.6615, 0.5289], ["Zr", 0.8837, 0.9766, 0.8985], ["O", 0.4922, 0.0035, 0.7611], ["O", 0.911, 0.1832, 0.8917]]}, "structure_after_r2scan": {"lattice_angstrom": [[11.355, 0.0, 0.0], [0.0, 11.355, 0.0], [0.0, 0.0, 30.826]], "sites_fractional": [["Ga", 0.0146, 0.0252, 0.4648], ["In", 0.2544, 0.2562, 0.4715], ["Ga", 0.9816, 0.5115, 0.4639], ["In", 0.2797, 0.757, 0.4706], ["Ga", 0.5022, 0.9806, 0.4633], ["In", 0.7872, 0.2923, 0.4541], ["Ga", 0.5072, 0.4977, 0.4518], ["In", 0.7267, 0.7242, 0.4738], ["P", 0.1108, 0.3746, 0.4215], ["P", 0.3866, 0.1254, 0.4218], ["P", 0.115, 0.8699, 0.4209], ["P", 0.3886, 0.634, 0.4143], ["P", 0.6181, 0.3684, 0.4098], ["P", 0.8968, 0.1351, 0.4143], ["P", 0.6209, 0.8634, 0.4173], ["P", 0.8778, 0.6384, 0.4165], ["Ga", 0.0081, 0.2572, 0.3681], ["In", 0.2479, 0.9995, 0.373], ["Ga", 0.0011, 0.7548, 0.3707], ["In", 0.2469, 0.4987, 0.3719], ["Ga", 0.4957, 0.2426, 0.369], ["In", 0.7518, 0.9993, 0.3714], ["Ga", 0.5035, 0.7539, 0.3678], ["In", 0.7545, 0.507, 0.3683], ["P", 0.1144, 0.125, 0.3223], ["P", 0.3856, 0.375, 0.3223], ["P", 0.1144, 0.625, 0.3223], ["P", 0.3856, 0.875, 0.3223], ["P", 0.6144, 0.125, 0.3223], ["P", 0.8856, 0.375, 0.3223], ["P", 0.6144, 0.625, 0.3223], ["P", 0.8856, 0.875, 0.3223], ["Ga", 0.0, 0.0, 0.2763], ["In", 0.25, 0.25, 0.2763], ["Ga", 0.0, 0.5, 0.2763], ["In", 0.25, 0.75, 0.2763], ["Ga", 0.5, 0.0, 0.2763], ["In", 0.75, 0.25, 0.2763], ["Ga", 0.5, 0.5, 0.2763], ["In", 0.75, 0.75, 0.2763], ["P", 0.1144, 0.375, 0.2302], ["P", 0.3856, 0.125, 0.2302], ["P", 0.1144, 0.875, 0.2302], ["P", 0.3856, 0.625, 0.2302], ["P", 0.6144, 0.375, 0.2302], ["P", 0.8856, 0.125, 0.2302], ["P", 0.6144, 0.875, 0.2302], ["P", 0.8856, 0.625, 0.2302], ["Ga", 0.0, 0.25, 0.1842], ["In", 0.25, 0.0, 0.1842], ["Ga", 0.0, 0.75, 0.1842], ["In", 0.25, 0.5, 0.1842], ["Ga", 0.5, 0.25, 0.1842], ["In", 0.75, 0.0, 0.1842], ["Ga", 0.5, 0.75, 0.1842], ["In", 0.75, 0.5, 0.1842], ["P", 0.1144, 0.125, 0.1381], ["P", 0.3856, 0.375, 0.1381], ["P", 0.1144, 0.625, 0.1381], ["P", 0.3856, 0.875, 0.1381], ["P", 0.6144, 0.125, 0.1381], ["P", 0.8856, 0.375, 0.1381], ["P", 0.6144, 0.625, 0.1381], ["P", 0.8856, 0.875, 0.1381], ["Ga", 0.9995, 0.9942, 0.0917], ["In", 0.2483, 0.2522, 0.091], ["Ga", 0.0017, 0.4993, 0.0907], ["In", 0.2488, 0.7518, 0.0874], ["Ga", 0.4985, 0.9942, 0.0909], ["In", 0.7496, 0.2505, 0.0929], ["Ga", 0.5003, 0.5033, 0.0924], ["In", 0.7524, 0.7466, 0.0891], ["P", 0.1175, 0.3784, 0.0411], ["P", 0.3813, 0.1159, 0.0453], ["P", 0.102, 0.8727, 0.0392], ["P", 0.3969, 0.6269, 0.0413], ["P", 0.6185, 0.3835, 0.0477], ["P", 0.8824, 0.1181, 0.0478], ["P", 0.6129, 0.8712, 0.0386], ["P", 0.893, 0.6242, 0.0425], ["Ga", 0.9985, 0.2384, 0.0017], ["In", 0.215, 0.0321, 0.9988], ["Ga", 0.9948, 0.751, 0.982], ["In", 0.2807, 0.4847, 0.9947], ["Ga", 0.4989, 0.2534, 0.0078], ["In", 0.7308, 0.0221, 0.998], ["Ga", 0.5232, 0.7325, 0.9882], ["In", 0.7827, 0.4719, 0.9983], ["O", 0.2905, 0.3772, 0.8469], ["O", 0.8615, 0.7738, 0.7269], ["O", 0.0158, 0.6765, 0.845], ["O", 0.5882, 0.6502, 0.5889], ["Zr", 0.0739, 0.5797, 0.9038], ["O", 0.7898, 0.5253, 0.5768], ["Zr", 0.4261, 0.4768, 0.726], ["Zr", 0.3257, 0.3487, 0.9129], ["O", 0.8193, 0.3667, 0.8029], ["Zr", 0.3581, 0.4713, 0.5425], ["Zr", 0.8613, 0.1756, 0.824], ["O", 0.2239, 0.867, 0.6647], ["Zr", 0.9496, 0.0178, 0.6126], ["O", 0.6014, 0.0455, 0.5033], ["O", 0.4469, 0.1265, 0.8385], ["O", 0.8061, 0.8804, 0.6134], ["O", 0.2462, 0.3124, 0.5361], ["O", 0.8309, 0.9994, 0.827], ["O", 0.1519, 0.2573, 0.6659], ["O", 0.1351, 0.633, 0.5942], ["O", 0.7902, 0.0602, 0.9355], ["O", 0.7191, 0.2304, 0.8694], ["O", 0.805, 0.8029, 0.8641], ["O", 0.2804, 0.8876, 0.8503], ["Zr", 0.8233, 0.8382, 0.7913], ["O", 0.7946, 0.1054, 0.5946], ["O", 0.6763, 0.1716, 0.7866], ["Zr", 0.2762, 0.8055, 0.9148], ["O", 0.4691, 0.5719, 0.8528], ["O", 0.1093, 0.1096, 0.5899], ["Zr", 0.4227, 0.8004, 0.7602], ["Zr", 0.4647, 0.3455, 0.6292], ["O", 0.2503, 0.8896, 0.7659], ["Zr", 0.7469, 0.197, 0.6564], ["O", 0.6269, 0.5544, 0.491], ["O", 0.5815, 0.7708, 0.7935], ["O", 0.1715, 0.8196, 0.5199], ["O", 0.0081, 0.8661, 0.7812], ["O", 0.3709, 0.7192, 0.624], ["O", 0.9003, 0.5235, 0.8829], ["O", 0.3102, 0.4269, 0.6052], ["O", 0.1765, 0.4522, 0.9306], ["Zr", 0.3187, 0.043, 0.8066], ["Zr", 0.8011, 0.6711, 0.9098], ["O", 0.0987, 0.5268, 0.6685], ["O", 0.8799, 0.8281, 0.9448], ["Zr", 0.7606, 0.7259, 0.5803], ["O", 0.1328, 0.0738, 0.7133], ["O", 0.0335, 0.3757, 0.5934], ["O", 0.1828, 0.135, 0.8356], ["O", 0.5403, 0.8585, 0.6167], ["Zr", 0.1366, 0.5392, 0.7337], ["O", 0.2305, 0.6593, 0.8717], ["Zr", 0.9199, 0.518, 0.8176], ["O", 0.4242, 0.0462, 0.6891], ["O", 0.0781, 0.4401, 0.8248], ["O", 0.9583, 0.9331, 0.6743], ["O", 0.8526, 0.4341, 0.4888], ["Zr", 0.555, 0.5208, 0.9116], ["Zr", 0.2945, 0.1759, 0.6934], ["O", 0.3941, 0.3243, 0.6963], ["O", 0.635, 0.2902, 0.6224], ["O", 0.4679, 0.7976, 0.6998], ["O", 0.6399, 0.7994, 0.5313], ["Zr", 0.1016, 0.8917, 0.7169], ["Zr", 0.0375, 0.7193, 0.5469], ["Zr", 0.1291, 0.0904, 0.8992], ["Zr", 0.9718, 0.5198, 0.6213], ["Zr", 0.3105, 0.5472, 0.8245], ["O", 0.3897, 0.4154, 0.481], ["O", 0.3521, 0.2044, 0.6265], ["O", 0.4122, 0.8747, 0.4962], ["Zr", 0.1853, 0.9803, 0.5502], ["O", 0.7237, 0.2641, 0.5198], ["O", 0.5448, 0.3788, 0.791], ["O", 0.893, 0.0297, 0.5071], ["O", 0.2805, 0.4424, 0.768], ["O", 0.9953, 0.193, 0.7819], ["Zr", 0.7834, 0.8762, 0.68], ["O", 0.2651, 0.1921, 0.9129], ["O", 0.205, 0.6583, 0.7862], ["O", 0.5159, 0.4153, 0.5638], ["O", 0.7058, 0.7122, 0.6698], ["O", 0.6821, 0.5897, 0.868], ["O", 0.8757, 0.3131, 0.9721], ["Zr", 0.6068, 0.6048, 0.8066], ["Zr", 0.5353, 0.675, 0.6484], ["Zr", 0.7456, 0.0916, 0.5317], ["O", 0.7895, 0.6497, 0.7932], ["O", 0.6891, 0.4201, 0.9411], ["O", 0.9414, 0.6145, 0.9499], ["Zr", 0.1338, 0.7954, 0.8221], ["O", 0.2944, 0.1824, 0.7636], ["O", 0.621, 0.1796, 0.9756], ["Zr", 0.7432, 0.2448, 0.9341], ["O", 0.0443, 0.8968, 0.5777], ["O", 0.8601, 0.7362, 0.5248], ["O", 0.08, 0.1341, 0.966], ["O", 0.6899, 0.0347, 0.6762], ["Zr", 0.1791, 0.2834, 0.5991], ["O", 0.1352, 0.7207, 0.9455], ["O", 0.3763, 0.3243, 0.9786], ["O", 0.2271, 0.964, 0.936], ["O", 0.3398, 0.9372, 0.5808], ["O", 0.6127, 0.2279, 0.7089], ["O", 0.6433, 0.6573, 0.9519], ["O", 0.9307, 0.1598, 0.6548], ["Zr", 0.015, 0.2166, 0.7108], ["O", 0.4004, 0.526, 0.9388], ["Zr", 0.6926, 0.4406, 0.5373], ["O", 0.0525, 0.9225, 0.878], ["Zr", 0.171, 0.2967, 0.7983], ["O", 0.1513, 0.0768, 0.4947], ["Zr", 0.5576, 0.2543, 0.8382], ["O", 0.1108, 0.7177, 0.7079], ["O", 0.4375, 0.6126, 0.7732], ["O", 0.5058, 0.3464, 0.8917], ["Zr", 0.3919, 0.9157, 0.6444], ["O", 0.4204, 0.7884, 0.9472], ["O", 0.3037, 0.5817, 0.6995], ["O", 0.8342, 0.2772, 0.7126], ["O", 0.9271, 0.6856, 0.6025], ["O", 0.6613, 0.5153, 0.7417], ["Zr", 0.4728, 0.79, 0.5548], ["Zr", 0.2093, 0.6763, 0.6509], ["O", 0.5107, 0.5036, 0.6662], ["Zr", 0.7016, 0.3341, 0.752], ["O", 0.962, 0.5523, 0.7519], ["Zr", 0.8116, 0.6045, 0.7184], ["O", 0.7245, 0.938, 0.7478], ["O", 0.1, 0.3548, 0.7391], ["O", 0.0703, 0.5944, 0.5027], ["O", 0.8551, 0.5052, 0.6697], ["Zr", 0.5964, 0.061, 0.7354], ["O", 0.3762, 0.649, 0.5308], ["Zr", 0.8819, 0.9498, 0.8923], ["O", 0.4697, 0.974, 0.7714], ["O", 0.9546, 0.1424, 0.8791]]}, "definitions": "The barrier for holes is the channel's valence edge less the insulator's, and that for electrons is the insulator's conduction edge less the channel's. By our own rule, the glass's valence edge passes over one filled level for every 20 anions, which in oxides usually puts it 0.2 to 0.7 eV under the highest, and with nitrogen can put it further. Its conduction edge passes over up to as many empty levels that are spread over fewer than ten atoms.", "run_times": ["r²SCAN and HSE06 on the channel's crystal in our DFT code (8 atoms): 85 s on 16 vCPUs (Intel Xeon).", "melt, quench and vibrations of the glass with PET-MAD, 6 runs (99 atoms): 888 to 1,535 s each on 4 vCPUs (AMD EPYC, Intel Xeon).", "r²SCAN relaxation of the glass in our DFT code, 6 runs (99 atoms): 70 to 394 s each on 16 vCPUs (AMD EPYC, Intel Xeon).", "levels of the glass in our DFT code, once with HSE06 and twice with dielectric-dependent PBE0, 6 runs (99 atoms): 195 to 486 s each on 16 vCPUs (AMD EPYC, Intel Xeon).", "melt and quench of the insulator on the channel with PET-MAD, 10 runs (226 atoms): 668 to 1,276 s each on 16 vCPUs (AMD EPYC, Intel Xeon).", "r²SCAN relaxation of the stack in our DFT code, 10 runs (226 atoms): 157 to 499 s each on 16 vCPUs (AMD EPYC, Intel Xeon)."]}